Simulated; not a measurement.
{"series": "Core levels after a step on bare rutile TiO₂(110): MCl₄ dissociates at its bond to Cl", "what_changes": "the central atom M", "about": "These values are gathered from the members' own records, and the series may have further members that aren't given here. A pair of members is compared in the methods that have both. The methods disagree on it if two put it in opposite orders, each by more than any stated margin, and it's otherwise too close to tell if one is within that margin. Signs are counted likewise. A percentage is null where the mean size is within the margin. Agreement between methods doesn't show that they're right.", "quantities": [{"quantity": "Cl 2p3/2 binding energy from the clean face's vacuum level, in eV", "methods_and_checks": ["Plane-wave PAW DFT in VASP 6.6.1, as the difference of total energies with and without a core hole, corrected on a surface for the hole's periodic images. Each functional takes the same structure, which r²SCAN+rVV10 in our DFT code relaxed, mostly from a learned potential's proposal. Each element's binding energies are tied to one measured line, so the functionals' agreement on their size shows little, and it's their changes between members that test them. The runs have a frozen core, and on our test molecules r²SCAN's 2p shifts of Al, Si, P and S were on average 6 to 7% larger than all-electron PySCF's, by up to 0.6 eV, and some metals' were off by as large a share or more. A small shift whose initial- and final-state parts nearly cancel can be off by a larger one. A member with unlike atoms of an element gives the sort that its note names. Unless the quantity names an element, that atom can be of another element from one member to the next, as the one that binds comes first. Outside metals each face has its own zero, its vacuum level, so a change of binding energy between faces includes that of their potentials, and spectra wouldn't show it as it stands. Members can differ in their site and coverage, and their own records have the known errors."], "members": [{"member": "Hf", "note": "2p3/2 of Cl in Cl3Hf, bonded to Hf, and to Ti of the surface; its sort is unchecked against measurements", "r²SCAN": 204.35, "HSE06": 204.44, "PBEsol": 204.32}, {"member": "Ti", "note": "2p3/2 of Cl in Cl3Ti, bonded to Ti, and to Ti of the surface; its sort is unchecked against measurements", "r²SCAN": 204.07, "HSE06": 204.19, "PBEsol": 204.04}], "agreement": {"margin": 0.1, "all methods": {"on_each_member's_sign": {"agree": 2, "disagree": 0}, "on_each_pair's_order": {"agree": 1, "disagree": 0}}, "HSE06 against r²SCAN": {"on_each_member's_sign": {"agree": 2, "disagree": 0}, "on_each_pair's_order": {"agree": 1, "disagree": 0}, "mean_difference": 0.105, "mean_absolute_difference_as_percent_of_the_mean_size": 0.1, "mean_absolute_difference_in_changes_between_members_as_percent_of_their_mean_size": 10.7}, "PBEsol against r²SCAN": {"on_each_member's_sign": {"agree": 2, "disagree": 0}, "on_each_pair's_order": {"agree": 1, "disagree": 0}, "mean_difference": -0.03, "mean_absolute_difference_as_percent_of_the_mean_size": 0.0, "mean_absolute_difference_in_changes_between_members_as_percent_of_their_mean_size": 0.0}}}, {"quantity": "shift from the substrate's own line, of a surface atom that the species has changed, in eV", "methods_and_checks": ["Plane-wave PAW DFT in VASP 6.6.1, as the difference of total energies with and without a core hole, corrected on a surface for the hole's periodic images. Each functional takes the same structure, which r²SCAN+rVV10 in our DFT code relaxed, mostly from a learned potential's proposal. Each element's binding energies are tied to one measured line, so the functionals' agreement on their size shows little, and it's their changes between members that test them. The runs have a frozen core, and on our test molecules r²SCAN's 2p shifts of Al, Si, P and S were on average 6 to 7% larger than all-electron PySCF's, by up to 0.6 eV, and some metals' were off by as large a share or more. A small shift whose initial- and final-state parts nearly cancel can be off by a larger one. A member with unlike atoms of an element gives the sort that its note names. Unless the quantity names an element, that atom can be of another element from one member to the next, as the one that binds comes first. Outside metals each face has its own zero, its vacuum level, so a change of binding energy between faces includes that of their potentials, and spectra wouldn't show it as it stands. Members can differ in their site and coverage, and their own records have the known errors."], "members": [{"member": "Hf", "note": "2p3/2 of surface Ti bonded to 5 O, and to Cl of the species; its own record has a doubt; its sort is unchecked against measurements. Its energy was slow to settle, probably as electrons drifted into a level that the hole pulls down, so every functional's value may include some or all of that transfer.", "HSE06": 0.17, "PBEsol": 0.11}, {"member": "Ti", "note": "2p3/2 of surface Ti bonded to 5 O, and to Cl of the species; its own record has a doubt; its sort is unchecked against measurements. Its energy was slow to settle, probably as electrons drifted into a level that the hole pulls down, so every functional's value may include some or all of that transfer.", "HSE06": 0.17, "PBEsol": 0.1}]}]}